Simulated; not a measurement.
{"formula": "BaCl2F8", "space_group": "I-4", "property": "electric field gradients and quadrupole couplings", "method": {"name": "r²SCAN", "program": "dft", "known_error": "In our tests on 74 crystals, 83 quadrupole couplings of various elements lay typically 10% from the measured ones, and within 25% four times in five, though small ones can be far off."}, "notes": ["The gradients are for atoms at rest. Vzz is the tensor's principal value of largest size. A coupling is the size of eQVzz/h, for the isotope's tabulated quadrupole moment Q (Stone, IAEA, INDC(NDS)-0833, 2021). A site's number counts its element's sites in the structure's order.", "The remaining notes are on the crystal's structure and ground state.", "The gap of a halide in r²SCAN is typically 25 to 35% too narrow, by our tests."], "structure": {"cell": {"a": 9.378, "c": 7.88}, "sites": [["Ba", "2a", 0, 0, 0], ["Ba", "2c", 0, 0.5, 0.25], ["Cl", "8g", 0.1569, 0.2222, 0.6329], ["F", "8g", 0.0152, 0.8094, 0.7171], ["F", "8g", 0.0543, 0.7862, 0.26], ["F", "8g", 0.0985, 0.3824, 0.5381], ["F", "8g", 0.1593, 0.2538, 0.0473]], "relaxed_in": "r²SCAN", "starting_structure": "a guess, made by putting other elements into another crystal's structure, and relaxing or resizing it with learned potentials"}, "values": {"sites": {"Ba1": {"Vzz_1e21_V_per_m2": -2.08, "asymmetry": 0.0, "isotope": "137Ba", "quadrupole_coupling_size_MHz": 11.8, "highest_NQR_line_MHz": 5.92}, "Ba2": {"Vzz_1e21_V_per_m2": 0.73, "asymmetry": 0.0, "isotope": "137Ba", "quadrupole_coupling_size_MHz": 4.16, "highest_NQR_line_MHz": 2.08}, "Cl": {"Vzz_1e21_V_per_m2": -77.1, "asymmetry": 0.03, "Vzz_axis": "at 89° to its shortest bond (to F)", "isotope": "35Cl", "quadrupole_coupling_size_MHz": 152, "highest_NQR_line_MHz": 76.2}, "F1": {"Vzz_1e21_V_per_m2": 26.3, "asymmetry": 0.18}, "F2": {"Vzz_1e21_V_per_m2": 19.7, "asymmetry": 0.25}, "F3": {"Vzz_1e21_V_per_m2": 26.1, "asymmetry": 0.12}, "F4": {"Vzz_1e21_V_per_m2": 20.6, "asymmetry": 0.25}}}, "ground_state": {"method": "r²SCAN", "program": "dft", "energy_above_hull_meV_per_atom": 0, "magnetic_order": "none"}, "notes_on_the_results": {"notes": ["Among the atoms of Cl, Vzz lies along 4 different directions.", "By Löwdin's projections, Cl's p orbital along the axis of Vzz holds 1.99 electrons, and the two across it 0.89 each on average. These counts move charge from anions to cations, so they compare only between sites with like neighbours, and to about 0.03 electron. In our tests such counts followed large changes of a gradient, but not always those of about 10%."]}, "run_times": {"this_property": ["r²SCAN single point with electric field gradients (22 atoms, 108 k-points): 37 s on 4 vCPUs (Intel Xeon).", "r²SCAN single point (22 atoms, 108 k-points): 85 s on 4 vCPUs (Intel Xeon).", "Together these used 8.1 vCPU-minutes."]}}